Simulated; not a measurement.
{"formula": "CsTl2NbF8", "space_group": "P2/m", "property": "effective masses", "method": {"name": "r²SCAN without spin–orbit coupling or phonons, as the bare bands' conductivity masses, averaged over each edge's carriers at 300 K", "program": "The DFT code and BoltzTraP2 26.3.1"}, "notes": ["A carrier's mass is the harmonic mean over directions.", "The distance to the next band is the least at one k-point, among the states within 0.1 eV of the edge.", "A density-of-states mass gives the effective density of states at 300 K, and can lie under the conductivity mass where a band isn't parabolic.", "Coordinates of k are in the reciprocal axes of the conventional cell.", "The remaining notes are on the crystal's structure and ground state.", "The gap of a halide in r²SCAN is typically 25 to 35% too narrow, by our tests."], "caution": "Some of these results are doubtful; see the notes after them.", "values": {"electron_mass_mₑ": 26, "electron_masses_by_direction_mₑ": {"along b": 22, "at 3° from a": 24, "at 3° from the normal to the ab plane": 37}, "electron_density_of_states_mass_mₑ": 12, "effective_density_of_conduction_states_at_300_K_per_cm3": 1e+21, "conduction_bottom_at": "zone-boundary point k = (0.5, 0, 0)", "distance_to_the_next_conduction_band_eV": 0.01, "hole_mass_mₑ": 3.0, "hole_masses_by_direction_mₑ": {"along b": 1.2, "at 3° from the normal to the bc plane": 6.6, "at 3° from c": 27}, "hole_density_of_states_mass_mₑ": 4.0, "effective_density_of_valence_states_at_300_K_per_cm3": 2e+20, "valence_top_at": "zone-boundary point k = (0.5, 0, −0.5)", "distance_to_the_next_valence_band_eV": 0.68}, "structure": {"cell": {"a": 4.873, "b": 8.423, "c": 6.614, "beta": 94.45}, "sites": [["Cs", "1a", 0, 0, 0], ["Tl", "2l", 0.5, 0.2313, 0.5], ["Nb", "1b", 0, 0.5, 0], ["F", "2m", 0.4858, 0, 0.7201], ["F", "2n", 0.3398, 0.5, 0.1598], ["F", "4o", 0.1221, 0.3367, 0.8268]], "relaxed_in": "r²SCAN", "starting_structure": "a calculated one from the Alexandria database"}, "ground_state": {"method": "r²SCAN", "program": "dft", "energy_above_hull_meV_per_atom": 80, "magnetic_order": "none"}, "notes_on_the_results": {"on_the_method": {"known_error": "We have no test on bands as narrow as its electrons', whose masses depend strongly on the functional, and whose real carriers often hop as small polarons, while in our tests the holes' masses of nine semiconductors were 13% off HSE06's."}}, "run_times": {"this_property": ["r²SCAN single point with band energies, 5 runs (12 atoms, 36 k-points): from 6 s (bands at 256 k-points) to 19 s (bands at 320 k-points) on 16 vCPUs, summing to 68 s.", "BoltzTraP2, band interpolation and Boltzmann transport (12 atoms, 4 bands, 572 irreducible k-points): 5 s on 4 vCPUs (AMD EPYC).", "Together these used 18 vCPU-minutes."]}}